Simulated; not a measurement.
{"formula": "C8H20S2Si2", "space_group": "P-1", "property": "electric field gradients and quadrupole couplings", "method": {"name": "r²SCAN+rVV10", "program": "dft", "known_error": "In our tests on 74 crystals, 83 quadrupole couplings of various elements lay typically 10% from the measured ones, and within 25% four times in five, though small ones can be far off."}, "notes": ["The gradients are for atoms at rest. Vzz is the tensor's principal value of largest size. A coupling is the size of eQVzz/h, for the isotope's tabulated quadrupole moment Q (Stone, IAEA, INDC(NDS)-0833, 2021). A site's number counts its element's sites in the structure's order.", "Our tests had no ²H. Where water or a CH₃, NH₃ or NH₄ group turns, a measured coupling is an average, and can be far smaller.", "The remaining notes are on the crystal's structure and ground state.", "In a crystal of molecules, the gap in r²SCAN+rVV10 was typically 35 to 45% narrower than by G₀W₀ in our tests."], "structure": {"cell": {"a": 6.534, "b": 9.775, "c": 10.569, "alpha": 98.57, "beta": 96.42, "gamma": 105.78}, "sites": [["Si", "2i", 0.1424, 0.4202, 0.2482], ["Si", "2i", 0.2412, 0.0051, 0.7523], ["C", "2i", 0.1105, 0.876, 0.595], ["C", "2i", 0.1328, 0.1634, 0.7786], ["C", "2i", 0.1614, 0.626, 0.7773], ["C", "2i", 0.2112, 0.9195, 0.901], ["C", "2i", 0.2418, 0.5777, 0.3856], ["C", "2i", 0.2519, 0.2719, 0.2954], ["C", "2i", 0.2393, 0.4634, 0.0955], ["C", "2i", 0.4687, 0.9324, 0.2641], ["H", "2i", 0.0322, 0.8651, 0.201], ["H", "2i", 0.0474, 0.894, 0.9239], ["H", "2i", 0.1445, 0.9418, 0.5198], ["H", "2i", 0.1377, 0.2175, 0.6951], ["H", "2i", 0.1962, 0.5284, 0.8016], ["H", "2i", 0.195, 0.7942, 0.5779], ["H", "2i", 0.2361, 0.2415, 0.8618], ["H", "2i", 0.173, 0.6647, 0.3684], ["H", "2i", 0.1956, 0.5438, 0.475], ["H", "2i", 0.2235, 0.6417, 0.687], ["H", "2i", 0.1506, 0.3782, 0.0132], ["H", "2i", 0.216, 0.5653, 0.0757], ["H", "2i", 0.2322, 0.182, 0.2157], ["H", "2i", 0.3107, 1.003, 0.9826], ["H", "2i", 0.4175, 0.6211, 0.4002], ["H", "2i", 0.3759, 0.8502, 0.1807], ["H", "2i", 0.4265, 0.3225, 0.3216], ["H", "2i", 0.4108, 0.4729, 0.1], ["H", "2i", 0.398, 0.0218, 0.2744], ["H", "2i", 0.4525, 0.8846, 0.3511], ["S", "2i", 0.1783, 0.2064, 0.4405], ["S", "2i", 0.3177, 0.7676, 0.9111]], "relaxed_in": "r²SCAN+rVV10", "starting_structure": "a measured one from the Crystallography Open Database"}, "values": {"sites": {"Si1": {"Vzz_1e21_V_per_m2": -1.62, "asymmetry": 0.29}, "Si2": {"Vzz_1e21_V_per_m2": -1.6, "asymmetry": 0.38}, "C1": {"Vzz_1e21_V_per_m2": 2.68, "asymmetry": 0.52}, "C2": {"Vzz_1e21_V_per_m2": -0.99, "asymmetry": 0.17}, "C3": {"Vzz_1e21_V_per_m2": 2.59, "asymmetry": 0.63}, "C4": {"Vzz_1e21_V_per_m2": 2.64, "asymmetry": 0.58}, "C5": {"Vzz_1e21_V_per_m2": -1.05, "asymmetry": 0.06}, "C6": {"Vzz_1e21_V_per_m2": 2.56, "asymmetry": 0.63}, "C7": {"Vzz_1e21_V_per_m2": -1.0, "asymmetry": 0.3}, "C8": {"Vzz_1e21_V_per_m2": -1.0, "asymmetry": 0.1}, "H1": {"Vzz_1e21_V_per_m2": 2.86, "asymmetry": 0.02, "isotope": "2H", "quadrupole_coupling_size_MHz": 0.198, "highest_NQR_line_MHz": 0.15}, "H2": {"Vzz_1e21_V_per_m2": 2.8, "asymmetry": 0.04, "isotope": "2H", "quadrupole_coupling_size_MHz": 0.194, "highest_NQR_line_MHz": 0.147}, "H3": {"Vzz_1e21_V_per_m2": 2.64, "asymmetry": 0.06, "isotope": "2H", "quadrupole_coupling_size_MHz": 0.183, "highest_NQR_line_MHz": 0.14}, "H4": {"Vzz_1e21_V_per_m2": 2.82, "asymmetry": 0.03, "isotope": "2H", "quadrupole_coupling_size_MHz": 0.195, "highest_NQR_line_MHz": 0.147}, "H5": {"Vzz_1e21_V_per_m2": 2.74, "asymmetry": 0.05, "isotope": "2H", "quadrupole_coupling_size_MHz": 0.189, "highest_NQR_line_MHz": 0.144}, "H6": {"Vzz_1e21_V_per_m2": 2.79, "asymmetry": 0.05, "isotope": "2H", "quadrupole_coupling_size_MHz": 0.193, "highest_NQR_line_MHz": 0.147}, "H7": {"Vzz_1e21_V_per_m2": 2.84, "asymmetry": 0.02, "isotope": "2H", "quadrupole_coupling_size_MHz": 0.196, "highest_NQR_line_MHz": 0.148}, "H8": {"Vzz_1e21_V_per_m2": 2.86, "asymmetry": 0.02, "isotope": "2H", "quadrupole_coupling_size_MHz": 0.197, "highest_NQR_line_MHz": 0.149}, "H9": {"Vzz_1e21_V_per_m2": 2.85, "asymmetry": 0.02, "isotope": "2H", "quadrupole_coupling_size_MHz": 0.197, "highest_NQR_line_MHz": 0.149}, "H10": {"Vzz_1e21_V_per_m2": 2.81, "asymmetry": 0.04, "isotope": "2H", "quadrupole_coupling_size_MHz": 0.194, "highest_NQR_line_MHz": 0.148}, "H11": {"Vzz_1e21_V_per_m2": 2.86, "asymmetry": 0.03, "isotope": "2H", "quadrupole_coupling_size_MHz": 0.197, "highest_NQR_line_MHz": 0.149}, "H12": {"Vzz_1e21_V_per_m2": 2.78, "asymmetry": 0.03, "isotope": "2H", "quadrupole_coupling_size_MHz": 0.192, "highest_NQR_line_MHz": 0.145}, "H13": {"Vzz_1e21_V_per_m2": 2.81, "asymmetry": 0.04, "isotope": "2H", "quadrupole_coupling_size_MHz": 0.194, "highest_NQR_line_MHz": 0.147}, "H14": {"Vzz_1e21_V_per_m2": 2.67, "asymmetry": 0.06, "isotope": "2H", "quadrupole_coupling_size_MHz": 0.184, "highest_NQR_line_MHz": 0.141}, "H15": {"Vzz_1e21_V_per_m2": 2.8, "asymmetry": 0.03, "isotope": "2H", "quadrupole_coupling_size_MHz": 0.194, "highest_NQR_line_MHz": 0.147}, "H16": {"Vzz_1e21_V_per_m2": 2.8, "asymmetry": 0.03, "isotope": "2H", "quadrupole_coupling_size_MHz": 0.193, "highest_NQR_line_MHz": 0.146}, "H17": {"Vzz_1e21_V_per_m2": 2.76, "asymmetry": 0.05, "isotope": "2H", "quadrupole_coupling_size_MHz": 0.191, "highest_NQR_line_MHz": 0.146}, "H18": {"Vzz_1e21_V_per_m2": 2.87, "asymmetry": 0.02, "isotope": "2H", "quadrupole_coupling_size_MHz": 0.198, "highest_NQR_line_MHz": 0.15}, "H19": {"Vzz_1e21_V_per_m2": 2.87, "asymmetry": 0.03, "isotope": "2H", "quadrupole_coupling_size_MHz": 0.198, "highest_NQR_line_MHz": 0.15}, "H20": {"Vzz_1e21_V_per_m2": 2.84, "asymmetry": 0.02, "isotope": "2H", "quadrupole_coupling_size_MHz": 0.197, "highest_NQR_line_MHz": 0.149}, "S1": {"Vzz_1e21_V_per_m2": -27.0, "asymmetry": 0.6, "Vzz_axis": "at 89° to its shortest bond (to C)", "isotope": "33S", "quadrupole_coupling_size_MHz": 45.2, "highest_NQR_line_MHz": 24.0}, "S2": {"Vzz_1e21_V_per_m2": -27.5, "asymmetry": 0.59, "Vzz_axis": "at 90° to its shortest bond (to C)", "isotope": "33S", "quadrupole_coupling_size_MHz": 46.1, "highest_NQR_line_MHz": 24.3}}}, "ground_state": {"method": "r²SCAN+rVV10", "program": "dft", "energy_above_hull_meV_per_atom": 124, "magnetic_order": "none"}, "notes_on_the_results": {"notes": ["By Löwdin's projections, S1's p orbital along the axis of Vzz holds 1.91 electrons, and the two across it 1.14 each on average; S2's p orbital along the axis of Vzz holds 1.91 electrons, and the two across it 1.14 each on average. These counts move charge from anions to cations, so they compare only between sites with like neighbours, and to about 0.03 electron. In our tests such counts followed large changes of a gradient, but not always those of about 10%."]}, "run_times": {"this_property": ["r²SCAN+rVV10 single point with electric field gradients (64 atoms, 72 k-points): 25 s on 16 vCPUs (AMD EPYC).", "r²SCAN+rVV10 single point (64 atoms, 72 k-points): 33 s on 16 vCPUs (AMD EPYC).", "Together these used 15 vCPU-minutes."]}}